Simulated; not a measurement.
{"formula": "C16H12F2N2O", "space_group": "P-1", "property": "band gap", "method": {"name": "HSE06, without phonons or spin–orbit coupling, but for the values that name the coupling", "program": "dft", "known_error": ""}, "notes": ["Coordinates of k are in the reciprocal axes of the conventional cell."], "structure": {"cell": {"a": 7.124, "b": 7.978, "c": 12.682, "alpha": 91.56, "beta": 104.31, "gamma": 115.68}, "sites": [["C", "2i", 0.0266, 0.3153, 0.4063], ["C", "2i", 0.0227, 0.2598, 0.9542], ["C", "2i", 0.0241, 0.2115, 0.0575], ["C", "2i", 0.0654, 0.0423, 0.6873], ["C", "2i", 0.1239, 0.0616, 0.3992], ["C", "2i", 0.1653, 0.7897, 0.6777], ["C", "2i", 0.1696, 0.2416, 0.445], ["C", "2i", 0.1741, 0.4394, 0.9424], ["C", "2i", 0.1763, 0.3389, 0.1524], ["C", "2i", 0.2084, 0.9671, 0.7244], ["C", "2i", 0.2346, 0.8219, 0.3953], ["C", "2i", 0.3227, 0.7135, 0.7227], ["C", "2i", 0.3192, 0.6556, 0.8356], ["C", "2i", 0.3247, 0.515, 0.1435], ["C", "2i", 0.3256, 0.5693, 0.0387], ["C", "2i", 0.465, 0.7871, 0.931], ["H", "2i", 0.0646, 0.4546, 0.4424], ["H", "2i", 0.0914, 0.9264, 0.9327], ["H", "2i", 0.0916, 0.8371, 0.1198], ["H", "2i", 0.1031, 0.181, 0.725], ["H", "2i", 0.0731, 0.713, 0.3921], ["H", "2i", 0.1761, 0.2962, 0.2326], ["H", "2i", 0.2512, 0.8276, 0.3119], ["H", "2i", 0.3169, 0.3205, 0.5118], ["H", "2i", 0.3536, 0.0487, 0.792], ["H", "2i", 0.3602, 0.7937, 0.4477], ["H", "2i", 0.4432, 0.6146, 0.2155], ["H", "2i", 0.422, 0.0723, 0.0767], ["O", "2i", 0.2696, 0, 0.4441], ["N", "2i", 0.1751, 0.4863, 0.8404], ["N", "2i", 0.4699, 0.7451, 0.0304], ["F", "2i", 0.2873, 0.5639, 0.6513], ["F", "2i", 0.4684, 0.1505, 0.2675]], "relaxed_in": "r²SCAN+rVV10", "starting_structure": "a measured one from the Crystallography Open Database"}, "values": {"band_gap_eV": 2.89, "gap_type": "indirect", "valence_top_at": "zone-boundary point k = (0.5, −0.5, 0)", "conduction_bottom_at": "zone-boundary point k = (0, 0, 0.5)", "least_direct_gap_eV": 2.96, "least_direct_gap_at": "zone-boundary point k = (0, 0, 0.5)", "band_gap_with_spin_orbit_eV": 2.89}, "ground_state": {"method": "r²SCAN+rVV10", "program": "dft", "energy_above_hull_meV_per_atom": 294, "band_gap_eV": 2.09, "magnetic_order": "none"}, "notes_on_the_results": {"notes": ["Spin–orbit coupling doesn't change the gap in r²SCAN on this structure, and so is taken not to change HSE06's.", "The remaining notes are on the crystal's structure and ground state.", "Its volume ends 9% smaller than in the measured structure from which it began. The calculation leaves out thermal and zero-point expansion."]}, "run_times": {"this_property": ["HSE06 single point with band energies (66 atoms, 18 k-points, bands at 6 k-points): 63 s on 32 vCPUs (Intel Xeon).", "r²SCAN single point, 2 runs (66 atoms): 15 s (18 k-points) and 40 s (80 k-points) on 16 vCPUs (Intel Xeon).", "r²SCAN single point with band energies, 2 runs (66 atoms, 18 k-points): 13 s (bands at 45 k-points) and 51 s (bands at 95 k-points) on 16 vCPUs.", "r²SCAN+SOC single point with band energies (66 atoms, 18 k-points, with a search for the band edges over many further k-points): 62 s on 16 vCPUs (Intel Xeon).", "Together these used 82 vCPU-minutes.", "Of these, the runs added for a study of the band edges with spin–orbit coupling (methods run: r²SCAN, r²SCAN+SOC) used 48 vCPU-minutes.", "A calculation may also rest on runs that weren't added for it."]}}